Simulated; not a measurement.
{"formula": "NaTi2(PO4)3", "space_group": "R-3c", "property": "spin–orbit splittings at the band edges", "method": {"name": "r²SCAN with spin–orbit coupling", "program": "dft", "known_error": "In our tests on 11 semiconductors with no atom heavier than tellurium, r²SCAN's split-off energies were typically 5% under the measured ones (in Carrier and Wei, arXiv:cond-mat/0403409), while its gaps are usually too narrow, and its spin splittings have had only one test against measurement (Sakano et al., arXiv:1205.3005)."}, "notes": ["The bands, and so the gap, were made self-consistent with spin–orbit coupling, with no atom moved.", "The crystal has an inversion, which with time reversal keeps every level twofold, so no band's spins are split.", "Coordinates of k are in the reciprocal axes of the conventional cell.", "The remaining notes are on the crystal's structure and ground state.", "The gap in r²SCAN is typically 20 to 30% too narrow, by our tests."], "caution": "The crystal's structure or ground state is in some doubt; see the notes after the results.", "values": {"r²SCAN_gap_without_the_coupling_eV": 2.97, "r²SCAN_gap_with_the_coupling_eV": 2.97, "valence_top_at": "Γ", "conduction_bottom_at": "near k = (0.17, 0.17, 0)", "valence_spin_splitting_meV": 0, "valence_spin_splitting_coefficient_α_eV_Å": 0, "conduction_spin_splitting_meV": 0, "conduction_spin_splitting_coefficient_α_eV_Å": 0}, "structure": {"cell": {"a": 8.541, "c": 21.722}, "sites": [["Na", "6b", 0, 0, 0], ["Ti", "12c", 0, 0, 0.1441], ["P", "18e", 0.2877, 0, 0.25], ["O", "36f", 0.0187, 0.1952, 0.1923], ["O", "36f", 0.0269, 0.1914, 0.913]], "relaxed_in": "r²SCAN", "starting_structure": "a calculated one from the Materials Project"}, "ground_state": {"method": "r²SCAN", "program": "dft", "energy_above_hull_meV_per_atom": 0, "magnetic_order": "none"}, "notes_on_the_results": {"notes": ["Without the coupling, neither edge is a threefold level that lies clear of the other bands, so no split-off energy is given.", "The remaining notes are on the crystal's structure and ground state.", "Learned potentials relaxed some other structures of this formula and put them higher, and DFT didn't calculate them, so one may still be lower."]}, "run_times": {"this_property": ["r²SCAN+SOC single point with band energies (36 atoms, 3×3×3 k-mesh, with a search for the band edges over many further k-points): 21 s on 16 vCPUs (AMD EPYC)."]}}